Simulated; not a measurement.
{"formula": "YBiSe3", "space_group": "P2_1/m", "property": "dielectric response", "method": {"name": "r²SCAN perturbation theory for the field, and r²SCAN+rVV10 finite displacements for the vibrations, at 0 K", "program": "dft", "known_error": "In our tests of r²SCAN on salts of Pb or Bi, without spin–orbit coupling, the static permittivity was typically 17% from the measured one and up to 68% (12 crystals), and no electronic permittivity under 10 was compared with a measurement."}, "notes": ["The indices and the reflectance, at normal incidence, hold well below the gap and above the vibrations, and the polarisability is by Clausius and Mossotti's relation. A single permittivity is a mean over directions, and the single index and the reflectance follow from the mean electronic permittivity. The principal indices are listed lowest first, and the birefringence is their spread.", "Tensors have x along a and y in the plane of a and b, and a Born tensor is that of the atom at its site's listed position, with a row for each direction of the field. An element's sites are numbered in the structure's order.", "The listed frequencies are harmonic, at Γ and transverse, with each degenerate set given once. Stability away from Γ wasn't calculated.", "The remaining notes are on the crystal's structure and ground state.", "Without spin–orbit coupling, the gap in r²SCAN+rVV10 of a compound of Pb, Bi or Po can be far wider than the real one, as it is in PbTe and Bi₂Te₃.", "With spin–orbit coupling a gap in r²SCAN+rVV10 is usually too narrow, so it needn't be nearer the real one than the gap without."], "values": {"static_permittivity": 27.5, "electronic_permittivity": 8.72, "ionic_permittivity": 18.8, "refractive_index": 2.95, "principal_refractive_indices": [2.59, 3.088, 3.15], "birefringence": 0.561, "reflectance_below_the_gap": 0.244, "electronic_polarisability_Å3_per_formula_unit": 25.7, "static_permittivity_tensor": [[14.8, 0, 8.5], [0, 33.6, 0], [8.5, 0, 34.1]], "electronic_permittivity_tensor": [[7.22, 0, 1.18], [0, 9.54, 0], [1.18, 0, 9.41]], "born_charges_e": [{"site": "Y", "mean": 3.99, "tensor": [[4.22, 0, 0.47], [0, 4.23, 0], [0.1, 0, 3.52]]}, {"site": "Bi", "mean": 4.5, "tensor": [[2.5, 0, 1.27], [0, 5.47, 0], [1.5, 0, 5.52]]}, {"site": "Se1", "mean": -3.35, "tensor": [[-2.56, 0, 0.18], [0, -3.82, 0], [0.57, 0, -3.68]]}, {"site": "Se2", "mean": -2.28, "tensor": [[-1.12, 0, -0.58], [0, -3.41, 0], [-0.89, 0, -2.32]]}, {"site": "Se3", "mean": -2.85, "tensor": [[-3.04, 0, -1.34], [0, -2.47, 0], [-1.28, 0, -3.04]]}], "infrared_active_frequencies_cm-1": [38, 58, 68, 111, 113, 131, 138, 161, 166, 170, 176, 213], "permittivity_that_each_adds": [3.08, 1.41, 4.88, 3.55, 1.6, 0.82, 0.16, 1.22, 0.33, 1.17, 0.18, 0.39], "other_optical_frequencies_cm-1": [39, 47, 72, 79, 90, 107, 113, 116, 137, 141, 152, 163, 175, 190, 209], "highest_polar_longitudinal_frequency_cm-1": 237}, "structure": {"cell": {"a": 7.117, "b": 4.118, "c": 10.389, "beta": 100.81}, "sites": [["Y", "2e", 0.235, 0.25, 0.4784], ["Bi", "2e", 0.3505, 0.25, 0.8555], ["Se", "2e", 0.5559, 0.25, 0.3531], ["Se", "2e", 0.748, 0.25, -0.0154], ["Se", "2e", 0.9761, 0.25, 0.6638]], "relaxed_in": "r²SCAN+rVV10", "starting_structure": "a calculated one from the Alexandria database"}, "ground_state": {"method": "r²SCAN+rVV10", "program": "dft", "energy_above_hull_meV_per_atom": 36, "magnetic_order": "none"}, "notes_on_the_results": {"notes": ["Of the 18.8 that the ions add to the mean permittivity, 4.88 comes from the vibration at 68 cm⁻¹ (kinetic energy 50% Se and 42% Bi), 3.55 from that at 111 cm⁻¹ (82% Se and 11% Bi) and 3.08 from that at 38 cm⁻¹ (42% Bi, 34% Se and 24% Y). The polar vibrations' mean frequency, weighted by what each adds and taken over inverse squares, is 67 cm⁻¹.", "The lowest optical vibration's kinetic energy is 42% Bi, 34% Se and 24% Y, and the highest one's 55% Y and 39% Se.", "The structure's symmetry forbids piezoelectricity."]}, "run_times": {"this_property": ["r²SCAN+rVV10 finite-difference Γ-point phonons with their ground state (10 atoms, 48 k-points): 97 s on 16 vCPUs (Intel Xeon).", "r²SCAN DFPT permittivity and Born charges with their ground state (10 atoms, 48 k-points, further k-points of its own for the field's response): 46 s on 16 vCPUs (AMD EPYC).", "Together these used 38 vCPU-minutes."]}}